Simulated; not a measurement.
{"formula": "NiIrSe4", "space_group": "P2/m", "property": "electric field gradients and quadrupole couplings", "method": {"name": "r²SCAN+rVV10", "program": "our DFT code", "known_error": "These runs use's own PAW data, which differ from the ground state's."}, "notes": ["The gradients are for atoms at rest. Vzz is the tensor's principal value of largest size. A coupling is the size of eQVzz/h, for the isotope's tabulated quadrupole moment Q (Stone, IAEA, INDC(NDS)-0833, 2021). A site's number counts its element's sites in the structure's order.", "Spin–orbit coupling is left out, which can move the gradients at and beside Ir. In our tests it moved some heavy elements' by next to nothing, and Bi's in Bi₂Se₃ by over half."], "caution": "Some of these results are doubtful; see the notes after them.", "values": {"sites": {"Ni": {"Vzz_1e21_V_per_m2": 2.45, "asymmetry": 0.32, "isotope": "61Ni", "quadrupole_coupling_size_MHz": 9.58, "highest_NQR_line_MHz": 4.87}, "Ir": {"Vzz_1e21_V_per_m2": 10.1, "asymmetry": 0.75, "Vzz_axis": "along a", "isotope": "191Ir", "quadrupole_coupling_size_MHz": 198, "highest_NQR_line_MHz": 108}, "Se1": {"Vzz_1e21_V_per_m2": 16.7, "asymmetry": 0.25}, "Se2": {"Vzz_1e21_V_per_m2": 9.55, "asymmetry": 0.01}}}, "structure": {"cell": {"a": 5.013, "b": 3.647, "c": 6.236, "beta": 92.13}, "sites": [["Ni", "1a", 0, 0, 0], ["Ir", "1f", 0, 0.5, 0.5], ["Se", "2m", 0.2666, 0, 0.347], ["Se", "2n", 0.2349, 0.5, 0.8533]], "relaxed_in": "r²SCAN+rVV10", "starting_structure": "a calculated one from the Alexandria database"}, "ground_state": {"method": "r²SCAN+rVV10", "program": "our DFT code", "energy_above_hull_meV_per_atom": 30, "magnetic_order": "none"}, "notes_on_the_results": {"notes": ["By Löwdin's projections in our DFT code, Ir's d orbitals hold 7.89 electrons, and dxy + dx²−y² − (dxz + dyz)/2 − dz² is +0.02, with z along the axis of Vzz. These counts move charge from anions to cations, so they compare only between sites with like neighbours, and to about 0.03 electron. A positive imbalance makes Vzz more positive, but uneven p orbitals, which aren't counted, often outweigh it.", "The gradient at Ir is less sure than the known error says.", "The gradient at Ni is less sure than the known error says. In our repeats of gradients over 0.3 × 10²¹ V/m² that passed our other checks, our DFT code's and VASP's sizes differed by over a quarter at 17 of 48 sites of Ni, against 4% of the sites of most other elements.", "At Ni, Se1 and Se2, a coarser mesh of k-points may change the gradient by up to a quarter, or by 0.04 × 10²¹ V/m² where it is small."]}, "run_times": {"this_property": ["Our DFT code, r²SCAN+rVV10 single point with electric field gradients (6 atoms, 3,456 k-points): 24 s on 16 vCPUs (Intel Xeon).", "Our DFT code, r²SCAN+rVV10 single point with electric field gradients on a coarser k-mesh as a check (6 atoms, 1,650 k-points): 58 s on 4 vCPUs (Intel Xeon).", "Our DFT code, r²SCAN+rVV10 single point (6 atoms, 756 k-points): 13 s on 16 vCPUs (AMD EPYC).", "Together these used 14 vCPU-minutes."]}}